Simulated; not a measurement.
{"formula": "LaBiCu2O2Se2", "space_group": "P4mm", "property": "dielectric response", "method": {"name": "r²SCAN perturbation theory, at 0 K", "program": "dft", "known_error": "In our tests of r²SCAN on salts of Pb or Bi, without spin–orbit coupling, the static permittivity was typically 17% from the measured one and up to 68% (12 crystals), and the electronic permittivity was typically 26% too low where it was over 10 (6 crystals)."}, "notes": ["r²SCAN can greatly overstate the polar distortion of a salt of Pb or Bi, and the frequencies and the static permittivity may then be well off.", "Our six compounds of Cu had electronic permittivities 15 to 38% too high.", "The indices and the reflectance, at normal incidence, hold well below the gap and above the vibrations, and the polarisability is by Clausius and Mossotti's relation. A single permittivity is a mean over directions, and the single index and the reflectance follow from the mean electronic permittivity. The principal indices are listed lowest first, and the birefringence is their spread.", "Tensors have x along a and y in the plane of a and b, and a Born tensor is that of the atom at its site's listed position, with a row for each direction of the field. An element's sites are numbered in the structure's order.", "The listed frequencies are harmonic, at Γ and transverse, with each degenerate set given once. Stability away from Γ wasn't calculated.", "The static permittivity is for a cell that keeps its shape, so it leaves out any part from a piezoelectric strain.", "The remaining notes are on the crystal's structure and ground state.", "r²SCAN binds monovalent Cu in oxides too weakly against divalent Cu and the metal, by about 0.1 eV for each Cu atom in our test against measurement. So it makes Cu₂O unstable against CuO and Cu, though the real one is stable.", "The ground state's two gaps alone don't show whether spin–orbit coupling has inverted the bands.", "r²SCAN puts Cu's and Ag's filled d levels too high, so such a compound's gap is typically 0.6 to 1.1 eV too narrow, and can close.", "With spin–orbit coupling a gap in r²SCAN is usually too narrow, unless the bands are inverted, so it needn't be nearer the real one than the gap without."], "caution": "Some of these results are doubtful; see the notes after them.", "values": {"static_permittivity": 50.5, "electronic_permittivity": 10.3, "ionic_permittivity": 40.2, "refractive_index": 3.21, "principal_refractive_indices": [2.98, 3.321, 3.321], "birefringence": 0.342, "reflectance_below_the_gap": 0.276, "electronic_polarisability_Å3_per_formula_unit": 25.6, "static_permittivity_tensor": [[64.1, 0, 0], [0, 64.1, 0], [0, 0, 23.3]], "electronic_permittivity_tensor": [[11.0, 0, 0], [0, 11.0, 0], [0, 0, 8.88]], "born_charges_e": [{"site": "La", "mean": 4.9, "tensor": [[4.45, 0, 0], [0, 4.45, 0], [0, 0, 5.8]]}, {"site": "Bi", "mean": 5.77, "tensor": [[6.32, 0, 0], [0, 6.32, 0], [0, 0, 4.68]]}, {"site": "Cu", "mean": 1.01, "tensor": [[1.32, 0, 0], [0, 1.03, 0], [0, 0, 0.68]]}, {"site": "O", "mean": -3.66, "tensor": [[-2.91, 0, 0], [0, -4.36, 0], [0, 0, -3.72]]}, {"site": "Se1", "mean": -2.76, "tensor": [[-3.04, 0, 0], [0, -3.04, 0], [0, 0, -2.19]]}, {"site": "Se2", "mean": -2.61, "tensor": [[-2.81, 0, 0], [0, -2.81, 0], [0, 0, -2.22]]}], "infrared_active_frequencies_cm-1": [43, 50, 81, 84, 125, 143, 160, 163, 186, 266, 424, 430], "permittivity_that_each_adds": [20.7, 0.38, 2.09, 4.93, 3.43, 1.41, 0.3, 0.18, 0.01, 5.63, 0.0, 1.13], "other_optical_frequencies_cm-1": [99, 333], "highest_polar_longitudinal_frequency_cm-1": 510}, "structure": {"cell": {"a": 3.994, "c": 8.902}, "sites": [["La", "1a", 0, 0, 0], ["Bi", "1b", 0.5, 0.5, 0.2795], ["Cu", "2c", 0.5, 0, 0.6483], ["O", "2c", 0.5, 0, 0.1498], ["Se", "1a", 0, 0, 0.4843], ["Se", "1b", 0.5, 0.5, 0.8223]], "relaxed_in": "r²SCAN", "starting_structure": "a calculated one from the Open Quantum Materials Database"}, "ground_state": {"method": "r²SCAN", "program": "dft", "energy_above_hull_meV_per_atom": 8, "magnetic_order": "none"}, "notes_on_the_results": {"notes": ["The least direct gap is only 0.48 eV in r²SCAN, whose gaps are usually too narrow, and spin–orbit coupling is left out, so the electronic permittivity and the figures that follow from it may be far off.", "Of the 40.2 that the ions add to the mean permittivity, 20.7 comes from the vibration at 43 cm⁻¹ (kinetic energy 42% Bi, 29% Se and 27% Cu), 5.63 from that at 266 cm⁻¹ (91% O) and 4.93 from that at 84 cm⁻¹ (39% La, 37% Cu and 11% Bi). The polar vibrations' mean frequency, weighted by what each adds and taken over inverse squares, is 57 cm⁻¹.", "The lowest optical vibration's kinetic energy is 42% Bi, 29% Se and 27% Cu, and the highest one's 93% O.", "Spin–orbit coupling more than halves the gap in r²SCAN, so these values, which leave it out, may be far off."]}, "run_times": {"this_property": ["r²SCAN DFPT Γ-point phonons, permittivity and Born charges with their ground state (8 atoms, 294 k-points, further k-points of its own for the field's response): 2.0 min on 16 vCPUs (Intel Xeon).", "r²SCAN DFPT Γ-point phonons with their ground state (8 atoms, 1,152 k-points): 3.1 min on 16 vCPUs (Intel Xeon).", "Together these used 82 vCPU-minutes."]}}